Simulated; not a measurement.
{"formula": "Cs2CuCl4", "space_group": "Pnma", "property": "relaxed structure and ground state", "method": {"name": "B3LYP", "program": "dft", "in_general": "The crystal is relaxed with density functional theory in a plane-wave PAW code, using B3LYP, a hybrid functional that was fitted to molecules, with a fifth of exact exchange, with spin. DFT starts from a learned potential's guess (PET-MAD or PET-OMat) where that lies near the starting structure, and from the starting structure too where the guess goes far. A few collinear magnetic orders are tried wherever a moment survives, and the relaxation keeps the starting symmetry unless such an order lowers it. All this is at 0 K, for perfectly ordered crystals, without zero-point energy, spin–orbit coupling, a Hubbard U or long-range dispersion forces. Here r²SCAN relaxes each crystal first and searches its magnetic orders. B3LYP then relaxes it again on a coarser k-mesh, and its energy is corrected to the usual mesh by the change that r²SCAN shows between the two. In HSE06, where we tested it, that leaves an error of about 2 meV per atom in an insulator, and up to 20 in a metal. Where both functionals give a crystal no moments and a gap of over 0.15 eV, and r²SCAN shows that the coarser mesh displaces its structure, that is corrected in the same way."}, "values": {"volume_Å3_per_atom": 36.72, "density_g_per_cm3": 3.04, "formation_energy_eV_per_atom": -1.603, "band_gap_eV": 2.76, "least_direct_gap_eV": 2.76, "magnetic_order": "ferromagnetic", "net_spin_moment_μB_per_formula_unit": 1.0, "largest_atomic_spin_moment_μB": 0.64}, "structure": {"cell": {"a": 10.143, "b": 7.921, "c": 12.797}, "sites": [["Cs", "4c", 0.0096, 0.25, 0.1792], ["Cs", "4c", 0.1372, 0.25, 0.5954], ["Cu", "4c", 0.2285, 0.25, 0.9156], ["Cl", "4c", 0.0093, 0.25, 0.8749], ["Cl", "4c", 0.3412, 0.25, 0.0709], ["Cl", "8d", 0.2153, 0.0118, 0.3595]], "relaxed_in": "B3LYP", "starting_structure": "a measured one from the Crystallography Open Database", "before_relaxation": {"space_group": "Pnma", "cell": {"a": 9.76, "b": 7.609, "c": 12.397}, "sites": [["Cs", "4c", 0.0056, 0.25, 0.1748], ["Cs", "4c", 0.134, 0.25, 0.6032], ["Cu", "4c", 0.2305, 0.25, 0.9181], ["Cl", "4c", 0.0054, 0.25, 0.8812], ["Cl", "4c", 0.343, 0.25, 0.0751], ["Cl", "8d", 0.2063, 0.0112, 0.3556]]}}, "measured": ["Measured at an unlisted temperature: a = 9.760 Å, b = 7.609 Å and c = 12.397 Å (McGinnety, Journal of the American Chemical Society 94, 8406, 1972; COD 4124510). The relaxed volume is 11.7% larger. In the measured cell, the relaxed fractional coordinates put every atom within 0.11 Å of its measured place."], "notes_on_the_results": {"notes": ["Relaxed Cs₂CuCl₄: space group Pnma, 28 atoms in the primitive cell, 36.72 Å³ per atom, 3.04 g/cm³", "Neighbours: Cs1 has 9 Cl at 3.57 to 4.02 Å and 1 Cu at 4.04 Å. Cs2 has 11 Cl at 3.65 to 4.24 Å and 2 Cu at 4.15 and 4.20 Å. Cu has 4 Cl (2 at 2.27, 1 at 2.28 and 1 at 2.29 Å) [CuCl₄, with angles of 99, 100, 132 and 133°]. Cl1 has 1 Cu at 2.28 Å and 5 Cs at 3.79 to 4.02 Å. Cl2 has 1 Cu at 2.29 Å and 5 Cs at 3.63 to 3.98 Å. Cl3 has 1 Cu at 2.27 Å and 5 Cs (3 at 3.57 to 3.65 and 2 at 4.17 to 4.24 Å).", "DFT ends in this structure both from the starting structure and from a learned potential's guess. Those two relaxations were in r²SCAN, from whose result B3LYP went on.", "Formation energy: −1.603 eV per atom, from bcc Cs (space group Im-3m), fcc Cu (space group Fm-3m) and Cl₂ molecules.", "Magnetism: undecided, since B3LYP can't rank its best parallel and opposed orders. The results here are for the one that is ferromagnetic, with a net moment of 1.00 μB per formula unit (μ₀M = 0.045 T). The moments within atomic spheres, whose radii are about 0.4 of each atom's shortest bond and so grow with it, are Cu 0.64, Cl1 0.07, Cl2 0.07, Cl3 0.07 μB. r²SCAN searched the magnetic orders from ten collinear starts, and its best with opposed spins was then relaxed in B3LYP, as were parallel spins. In B3LYP it lies 0.4 meV per Cu below them, which is too little to rank them. In r²SCAN itself, the best order with opposed spins lies 0.7 meV per Cu below parallel spins.", "r²SCAN had relaxed the crystal to 33.12 Å³ per atom.", "Band gap (B3LYP): 2.76 eV, direct, at Γ. Both edges belong to the minority spin. On this structure r²SCAN's gap is 0.91 eV, and direct."]}, "run_times": {"this_calculation": ["The learned potential PET-MAD, first guess at the structure, which DFT may not use (28 atoms): 10 s on 4 vCPUs (AMD EPYC).", "r²SCAN single point, 4 runs (28 atoms): from 14 s (18 k-points, light settings) to 49 s (12 k-points, spin-polarised) on 4 vCPUs (AMD EPYC), summing to 2.2 min.", "r²SCAN single point, 19 runs (spin-polarised): from 10 s (28 atoms, 18 k-points, light settings) to 54 s (56 atoms, 24 k-points) on 16 vCPUs, summing to 7.9 min.", "r²SCAN relaxation, 2 runs (28 atoms, spin-polarised): 14 s (12 k-points, 3 steps) and 54 s (24 k-points, 6 steps) on 16 vCPUs (AMD EPYC).", "B3LYP single point, 3 runs (spin-polarised): from 25 s to 42 s (both of those: 28 atoms, 4 k-points) on 32 vCPUs (AMD EPYC), summing to 1.8 min.", "PBEsol+U single point, 4 runs (spin-polarised): from 15 s (28 atoms, 4 k-points) to 41 s (56 atoms, 2 k-points) on 4 vCPUs (AMD EPYC), summing to 96 s.", "PBEsol+U search for the lowest filling of the orbitals, 2 runs (spin-polarised, light settings): 1.8 min (56 atoms, 2 k-points) and 2.7 min (28 atoms, 4 k-points) on 4 vCPUs (AMD EPYC).", "B3LYP single point, 2 runs (spin-polarised): 4.2 min (28 atoms, 4 k-points) and 11 min (56 atoms, 2 k-points) on 32 vCPUs.", "B3LYP relaxation, 2 runs (spin-polarised, 6 steps): 85 s (28 atoms, 4 k-points) and 1.8 min (56 atoms, 2 k-points) on 32 vCPUs (AMD EPYC).", "r²SCAN single point with band energies, 2 runs (28 atoms, 54 k-points, spin-polarised): 58 s (bands at 58 k-points) and 77 s (bands at 4 k-points) on 16 vCPUs.", "Together these used 14 vCPU-hours."]}}